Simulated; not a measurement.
{"material": "amorphous In₅₄Sn₂₄Zn₁₄Si₈ oxide", "nominal_atomic_percent": {"In": 20.85, "O": 61.39, "Si": 3.09, "Sn": 9.27, "Zn": 5.41}, "how_its_cells_were_made": "The learned potential PET-MAD-S 1.6 cooled 6 melts of about 98 atoms (starting temperature 3600 to 3900 K) at 80 to 86 K/ps, with its pressure corrected to DFT's, to 45% of their starting temperature, and then to 300 K in a few ps. VASP, in r²SCAN+rVV10 without spin, then relaxed each glass's atoms and volume at 0 K. Springs kept the hot anions from pairing. So fast a quench leaves more disorder than a real glass has, and the composition may really crystallise or unmix.", "cell": "Number 5 of 6. One cell's values scatter about the glass's.", "atoms_in_the_cell": {"In": 20, "O": 60, "Si": 3, "Sn": 9, "Zn": 6}, "structure": {"method": "A learned potential's quench, last relaxed in r²SCAN+rVV10 by our DFT code.", "cubic_cell_side_angstrom": 10.834, "positions_angstrom": {"In": [[9.94, 1.59, 2.37], [3.29, 0.33, 8.49], [3.5, 6.93, 3.81], [6.92, 3.45, 1.72], [5.3, 3.4, 9.46], [8.08, 4.98, 9.37], [1.01, 7.11, 1.5], [1.13, 1.05, 6.39], [8.63, 7.65, 0.74], [1.02, 4.14, 4.14], [10.69, 9.94, 10.83], [0.47, 7.36, 4.81], [1.65, 9.99, 3.11], [5.57, 6.71, 1.04], [8.67, 10.29, 8.12], [6.87, 4.19, 5.47], [9.02, 9.39, 3.43], [3.32, 3.98, 6.79], [6.23, 8.33, 8.96], [2.12, 1.45, 0.6]], "O": [[7.21, 6.88, 10.23], [9.57, 5.94, 8.23], [10.57, 9.47, 8.83], [4.6, 8.02, 10.41], [5.23, 3.15, 6.18], [9.8, 6.26, 2.08], [7.47, 0.8, 6.88], [4.58, 8.23, 2.42], [1.84, 9.92, 7.26], [4.95, 2.76, 2.63], [3.28, 0.32, 2.23], [7.15, 10.06, 9.57], [5.01, 8.1, 5.06], [1.43, 4.03, 7.91], [2.17, 8.8, 1.36], [10.63, 2.73, 5.79], [0.05, 8.64, 3.12], [7.88, 1.5, 2.06], [6.69, 4.25, 8.18], [3.26, 3.06, 10.64], [3.83, 5.84, 2.06], [9.22, 0.79, 9.98], [10.48, 2.65, 0.44], [10.26, 3.58, 2.94], [9.72, 3.17, 8.74], [4.96, 0.77, 4.69], [0.92, 1.34, 9.54], [9.05, 7.42, 4.68], [8.78, 9.82, 1.2], [4.9, 7.42, 7.66], [1.17, 5.2, 0.4], [2.34, 8.54, 4.64], [10.55, 7.88, 0.09], [4.67, 10.22, 7.15], [3.79, 4.94, 8.75], [0.55, 0.33, 1.54], [2.21, 2.89, 2.32], [4.05, 5.83, 5.67], [2.8, 3.41, 4.81], [10.71, 8.09, 6.69], [6.99, 4.75, 3.38], [3.09, 10.69, 10.42], [5.05, 1.55, 8.59], [8.82, 4.86, 6.01], [7.59, 2.37, 4.63], [10.06, 0.37, 6.87], [0.63, 5.45, 5.72], [6.7, 6.29, 6.03], [5.49, 4.63, 0.5], [1.53, 6.14, 3.34], [6.6, 2.26, 10.79], [2.9, 1.78, 7.06], [5.85, 10.36, 1.34], [7.84, 8.41, 7.54], [1.78, 7.66, 8.62], [9.85, 0.44, 4.08], [8.41, 4.53, 0.51], [7.2, 7.47, 2.27], [1.93, 0.68, 4.5], [7.27, 10.03, 4.15]], "Si": [[0.84, 8.71, 7.88], [10.3, 2.02, 9.75], [5.21, 6.9, 6.16]], "Sn": [[5.5, 1.2, 6.66], [7.32, 0.42, 0.33], [3.78, 3.97, 1.53], [8.98, 1.44, 5.62], [8.69, 6.89, 6.61], [10.28, 4.53, 1.17], [4.04, 9.57, 0.97], [10.48, 4.36, 7.14], [3.47, 1.79, 3.76]], "Zn": [[2.06, 4.44, 9.65], [3.54, 9.41, 5.88], [6.6, 0.93, 3.57], [6.07, 8.82, 3.43], [8.27, 6.13, 3.4], [3.45, 6.89, 8.87]]}}, "density": {"method": "The volume that VASP's r²SCAN+rVV10 gave after the learned potential's quench.", "known_error": "It was 4% from the measured density (root mean square) in 45 oxide glasses and dense films.", "g_per_cm3": 6.27}, "thermal_conductivity": {"method": "Calculated by the harmonic theory of Allen and Feldman, in r²SCAN+rVV10 without spin, by our plane-wave PAW DFT code. That relaxed the cell's atoms again at its volume, to 0.003 eV/Å, and found its force constants by perturbation theory, at 500 eV and Γ. They were interpolated to 4×4×4 wavevectors, with the long-ranged forces of the Born charges. A mode's diffusivity sums its couplings to the others by the heat flux, and we gave that sum's delta function a Gaussian's standard deviation of 1.1 meV, which is four spacings of the lower half of the modes. The modes have Bose–Einstein statistics, and the structure is frozen at every temperature. Anharmonicity, the long free paths of sound waves, any electrons' heat and a film's interfaces are left out.", "known_error": "It usually reads low, and it failed its check on films. For about 55 bulk oxide glasses at room temperature, it gave a median 0.8 of the measured value, and 0.65 to 1.1 for eight in ten. About a quarter of those were measured as diffusivities, which we multiplied by our own heat capacities. For 19 oxide and nitride films the median was 0.8 too, but that range was 0.5 to 1.6, and it predicted the changes between one laboratory's films no better than assuming none. In–Zn and In–Ga–Zn oxides read 0.45 to 0.75, and no oxide of Hf or Zr could be checked. Other temperatures are nearly unchecked, and the cold values can be much lower still, as Si₃N₄'s was at 100 K.", "at_300_k_w_per_m_k": 0.724, "along_x_y_and_z_at_300_k_w_per_m_k": [0.748, 0.739, 0.686], "by_temperature_w_per_m_k": {"100 K": 0.426, "150 K": 0.549, "200 K": 0.631, "250 K": 0.686, "300 K": 0.724, "400 K": 0.77, "500 K": 0.795, "600 K": 0.809}}, "dielectric_response": {"method": "Perturbation theory in r²SCAN+rVV10 by our DFT code, on a shifted 2×2×2 mesh, with the ions' part from the harmonic modes at Γ. One soft mode can dominate that part in a cell.", "known_error": "These weren't themselves checked against measurements. In 356 oxide cells both constants were a median 2% above those of a method in VASP, whose static constant erred by about 25% against measured oxides. That one was 1.6 to 1.8 times too high for five of nine films with much La or Zr, and only 0.4 to 0.6 of the four highest measured constants, those of Nb₂O₅, SrTa₂O₆, LaLuO₃ and a bismuth borate.", "electronic_dielectric_constant": 4.13, "static_dielectric_constant": 14.4, "mean_born_charges_e": {"In": 3.25, "O": -2.06, "Si": 3.35, "Sn": 3.94, "Zn": 2.16}}, "run_times": ["r²SCAN+rVV10 relaxation, perturbation theory with a field and Allen–Feldman sums in our DFT code (98 atoms): 700 s on 16 vCPUs (AMD EPYC)."]}